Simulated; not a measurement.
{"formula": "Ta4SiP", "space_group": "P4/mcc", "property": "relaxed structure and formation energy", "method": {"name": "r²SCAN", "program": "our DFT code", "known_error": "On alloys and other crystals with few anions or none in our tests, it missed measured formation enthalpies by 0.05 eV per atom and volumes by 1.5% on average. Its competing phases and elements may have used any of our builds. Put on one zero, their energies agreed within 0.13 meV per atom in nine of ten, but about one magnetic run in fifty ended in another state."}, "notes": ["A learned potential took the relaxation's first steps, and DFT finished it. No distortion of lower symmetry was looked for, except any that an order of spins or orbitals brings, so the crystal may be unstable against one.", "The values with spin–orbit coupling rest on a further run, with no atom moved. All the others leave it out. In our tests on six compounds, our DFT code and VASP differed by 0.01 eV per atom on average in the coupling's effect on the formation energy.", "The hull is built from a list of measured and predicted phases of these elements, in the same method. Most of those were relaxed by a learned potential and then loosely by DFT, which in a few left the potential's cell as it was.", "In our tests the cohesive energies of 22 transition metals missed by 0.4 eV per atom on average, and a compound carries its elements' errors in proportion.", "The states at the Fermi level are averaged over about 0.1 eV.", "The formation energy is relative to bcc Ta, diamond Si and black P (measured enthalpies usually start from red P or else from white P, which lies higher).", "Our list of phases has no other structure of this formula, so none was compared."], "structure": {"cell": {"a": 6.069, "c": 5.118}, "sites": [["Ta", "8m", 0.1689, 0.3391, 0], ["Si", "2a", 0, 0, 0.25], ["P", "2c", 0.5, 0.5, 0.25]], "relaxed_in": "r²SCAN", "before_relaxation": {"source": "a calculated one from the Alexandria database", "space_group": "P4/mcc", "cell": {"a": 6.101, "c": 5.143}, "sites": [["Ta", "8m", 0.1689, 0.3394, 0], ["Si", "2a", 0, 0, 0.25], ["P", "2c", 0.5, 0.5, 0.25]]}}, "values": {"formation_energy_eV_per_atom": -0.647, "energy_above_hull_meV_per_atom": 71, "cohesive_energy_eV_per_atom": 7.29, "band_gap_eV": 0.0, "states_at_fermi_level_per_eV_per_atom": 0.59, "unenhanced_sommerfeld_coefficient_mJ_per_K2_per_mol_of_atoms": 1.4, "density_g_per_cm3": 13.79, "volume_Å3_per_atom": 15.71, "magnetic_order": "none", "formation_energy_with_spin_orbit_eV_per_atom": -0.661, "band_gap_with_spin_orbit_eV": 0.0, "states_at_fermi_level_with_spin_orbit_per_eV_per_atom": 0.64, "dimensions_of_bonding": 3, "is_polar": false, "nearest_neighbours_Å": {"P–P": 2.56, "Si–Si": 2.56, "Ta–P": 2.57}, "neighbours": {"Ta": "2 P at 2.57 Å, 2 Si at 2.63 Å and 11 Ta at 2.83 to 3.28 Å", "Si": "2 Si at 2.56 Å and 8 Ta at 2.63 Å", "P": "2 P at 2.56 Å and 8 Ta at 2.57 Å"}, "lowest_mixture_of_other_formulas": [{"formula": "Ta5Si3", "space_group": "I4/mcm", "share_of_atoms": 0.444, "formation_energy_eV_per_atom": -0.669, "structure_is_from": "the Materials Project"}, {"formula": "Ta2P", "space_group": "Pnnm", "share_of_atoms": 0.333, "formation_energy_eV_per_atom": -0.817, "structure_is_from": "the Materials Project"}, {"formula": "Ta3P", "space_group": "P4_2/nbc", "share_of_atoms": 0.222, "formation_energy_eV_per_atom": -0.669, "structure_is_from": "the Materials Project"}], "energy_above_that_mixture_meV_per_atom": 71}, "notes_on_the_results": {"notes": ["No lower state came from starting with parallel spins."]}, "run_times": {"relaxation_and_ground_state": ["The learned potential PET-MAD, first guess at the structure, which DFT may not use (12 atoms): 13 s on 4 vCPUs (Intel Xeon).", "Our DFT code, r²SCAN single point, 5 runs (12 atoms): from 10 s (160 k-points, light settings) to 22 s (448 k-points) on 4 vCPUs (AMD EPYC), summing to 79 s.", "Our DFT code, r²SCAN relaxation (12 atoms, 200 k-points, 6 steps): 9 s on 16 vCPUs (AMD EPYC).", "Our DFT code, r²SCAN single point with band energies (12 atoms, 250 k-points, bands at 138 k-points): 7 s on 16 vCPUs (AMD EPYC).", "Our DFT code, r²SCAN single point with density of states (12 atoms, 108 k-points, 864-point k-mesh for the density of states): 17 s on 4 vCPUs (AMD EPYC).", "Our DFT code, r²SCAN+SOC single point with density of states (12 atoms, 108 k-points, 864-point k-mesh for the density of states): 18 s on 16 vCPUs (AMD EPYC).", "Together these used 16 vCPU-minutes."]}}